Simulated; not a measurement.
{"formula": "Ni3N", "space_group": "P6_322", "property": "shifts of the vibrations at Γ with pressure", "method": {"name": "harmonic modes at Γ, from force constants by perturbation theory in r²SCAN, in cells with 2% less and more volume, with the shape and atoms relaxed", "program": "The DFT code, with our own scripts for the modes and their slopes", "known_error": "In our only test on a metal, Sb, the slope was nearly twice the measured one, while in 14 insulators without moments, half of 62 measured slopes, all under 10 cm⁻¹ per GPa, were met within 0.4."}, "notes": ["A Grüneisen parameter is −d ln ν/d ln V, and a slope is that times the frequency over the bulk modulus, both at zero pressure and 0 K.", "In our tests, two codes' Grüneisen parameters differed by up to 0.15 for lines above 170 cm⁻¹, and mostly by up to 0.4 for those from 90 to 150, and none under 90 was compared. For a line near 90 cm⁻¹ that pressure softens fast, they were −5.9 and −4.4.", "The k-points can move a metal's low modes far: in our tests a denser mesh raised one by half in one metal, and made a large imaginary one real in another."], "caution": "Some of these results are doubtful; see the notes after them.", "values": {"highest_mode_slope_cm-1_per_GPa": 3.5, "highest_mode_gruneisen_parameter": 1.25, "least_gruneisen_parameter_of_modes_from_50_cm-1": 0.19, "modes": [{"frequency_cm-1": 142, "symmetry": "E2", "allowed_in": "Raman", "gruneisen_parameter": 1.1, "slope_cm-1_per_GPa": 0.7, "kinetic_energy_and_motion": "Ni 97%"}, {"frequency_cm-1": 168, "symmetry": "E1", "allowed_in": "Raman and infrared", "gruneisen_parameter": 1.5, "slope_cm-1_per_GPa": 1.1, "kinetic_energy_and_motion": "Ni 99%"}, {"frequency_cm-1": 170, "symmetry": "E2", "allowed_in": "Raman", "gruneisen_parameter": 2.48, "slope_cm-1_per_GPa": 1.9, "kinetic_energy_and_motion": "Ni 99%"}, {"frequency_cm-1": 181, "symmetry": "B1", "allowed_in": "neither Raman nor infrared", "gruneisen_parameter": 2.52, "slope_cm-1_per_GPa": 2.0, "kinetic_energy_and_motion": "Ni 98%"}, {"frequency_cm-1": 201, "symmetry": "A2", "allowed_in": "infrared", "gruneisen_parameter": 0.19, "slope_cm-1_per_GPa": 0.2, "kinetic_energy_and_motion": "Ni 92%"}, {"frequency_cm-1": 216, "symmetry": "E1", "allowed_in": "Raman and infrared", "gruneisen_parameter": 1.86, "slope_cm-1_per_GPa": 1.8, "kinetic_energy_and_motion": "Ni 96%"}, {"frequency_cm-1": 224, "symmetry": "B2", "allowed_in": "neither Raman nor infrared", "gruneisen_parameter": 2.03, "slope_cm-1_per_GPa": 2.0, "kinetic_energy_and_motion": "Ni 100%"}, {"frequency_cm-1": 238, "symmetry": "A1", "allowed_in": "Raman", "gruneisen_parameter": 2.6, "slope_cm-1_per_GPa": 2.8, "kinetic_energy_and_motion": "Ni 100%"}, {"frequency_cm-1": 242, "symmetry": "E2", "allowed_in": "Raman", "gruneisen_parameter": 2.08, "slope_cm-1_per_GPa": 2.3, "kinetic_energy_and_motion": "Ni 97%"}, {"frequency_cm-1": 328, "symmetry": "B2", "allowed_in": "neither Raman nor infrared", "gruneisen_parameter": 1.59, "slope_cm-1_per_GPa": 2.4, "kinetic_energy_and_motion": "Ni 100%"}, {"frequency_cm-1": 525, "symmetry": "A2", "allowed_in": "infrared", "gruneisen_parameter": 1.71, "slope_cm-1_per_GPa": 4.0, "kinetic_energy_and_motion": "N 85%, Ni 15%; stretches Ni–N"}, {"frequency_cm-1": 554, "symmetry": "E1", "allowed_in": "Raman and infrared", "gruneisen_parameter": 1.65, "slope_cm-1_per_GPa": 4.1, "kinetic_energy_and_motion": "N 88%; stretches Ni–N"}, {"frequency_cm-1": 593, "symmetry": "E2", "allowed_in": "Raman", "gruneisen_parameter": 1.47, "slope_cm-1_per_GPa": 3.9, "kinetic_energy_and_motion": "N 94%; stretches Ni–N"}, {"frequency_cm-1": 623, "symmetry": "B1", "allowed_in": "neither Raman nor infrared", "gruneisen_parameter": 1.25, "slope_cm-1_per_GPa": 3.5, "kinetic_energy_and_motion": "N 98%; stretches Ni–N"}], "bulk_modulus_GPa": 222, "percent_change_of_axes_for_1_percent_of_volume": {"a": 0.34, "c": 0.33}}, "structure": {"cell": {"a": 4.574, "c": 4.238}, "sites": [["Ni", "6g", 0.329, 0, 0], ["N", "2c", "1/3", "2/3", 0.25]], "relaxed_in": "r²SCAN", "starting_structure": "a calculated one from the Materials Project"}, "ground_state": {"method": "r²SCAN", "program": "dft", "energy_above_hull_meV_per_atom": 31, "magnetic_order": "none"}, "notes_on_the_results": {"notes": ["If it's really a metal, free electrons largely hide the infrared lines.", "A separate calculation of its harmonic spectrum, by frozen waves, found no imaginary mode at its own wavevectors."]}, "run_times": {"this_property": ["r²SCAN relaxation in a fixed cell, 5 runs (8 atoms, 1,452 k-points): from 10 s to 15 s (both of those: 3 steps) on 16 vCPUs (AMD EPYC), summing to 61 s.", "r²SCAN DFPT Γ-point phonons with their ground state, 3 runs (8 atoms, 1,452 k-points): 10 to 15 min each on 16 vCPUs (AMD EPYC), summing to 36 min.", "Together these used 9.7 vCPU-hours."]}}